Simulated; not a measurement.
{"formula": "Co5Zn2GeB2", "space_group": "P4/mbm", "property": "magnetocrystalline anisotropy and orbital moments", "method": {"name": "r²SCAN with spin–orbit coupling, in the projected form, by second variation, summed by tetrahedra, without the spins' canting", "program": "dft", "known_error": "On 20 ferromagnetic metals in our tests, given their measured structures and orders, it had the measured easy direction for 16 and the anisotropy constant within a factor of two for 10, but another order can reverse its sign. r²SCAN has no unique form for spins that can tilt. On 60 random magnets with small cells, in the DFT code but with smearing, older PAW data and coarser k-meshes, the spin–orbit part in its multicollinear form, which we trust less, differed from the projected form's by a median of 21%, and had the other sign for 6."}, "notes": ["The anisotropy is for 0 K, and includes the dipolar energy. We haven't tested the orbital moments against measurements.", "The remaining notes are on the crystal's structure and ground state.", "r²SCAN puts the magnetic metals Cr, Fe and Co too low in energy beside many of their compounds, so one that has been made can seem unstable, most of all where that element is among its competing phases."], "caution": "The crystal's structure or ground state is in some doubt; see the notes after the results.", "values": {"anisotropy_constant_MJ_per_m3": 0.12, "anisotropy_energy_meV_per_magnetic_atom": 0.019, "easy_axis": "c", "direction_is_clear_of_the_k_point_error": true, "orbital_moments_μB": {"spins along c": {"Co2": 0.015}, "spins along a": {"Co2": 0.017}}}, "structure": {"cell": {"a": 8.637, "c": 2.71}, "sites": [["Co", "2c", 0, 0.5, 0.5], ["Co", "8j", 0.0718, 0.2156, 0.5], ["Zn", "4g", 0.1752, 0.6752, 0], ["Ge", "2a", 0, 0, 0], ["B", "4g", 0.3763, 0.8763, 0]], "relaxed_in": "r²SCAN", "starting_structure": "a calculated one from the Alexandria database"}, "ground_state": {"method": "r²SCAN", "program": "dft", "energy_above_hull_meV_per_atom": 53, "magnetic_order": "antiferromagnetic", "kind_of_order_is_decided_in_this_method": false}, "notes_on_the_results": {"notes": ["In the calculated order, spins are opposed in all of the Co2–Co2 pairs at 2.60 Å and in none at 2.71 Å. An element's sites are numbered as they come in the structure. The real crystal's pattern can be another.", "Spin–orbit coupling is added to the collinear state by second variation. In r²SCAN the spin moments within atomic spheres are Co2 ±0.39 μB.", "The easy axis is c. Spins at right angles to it, along a, cost 0.0193 meV per magnetic atom more, so K = 0.122 MJ/m³, to within about 0.005 from the k-points and how they are summed.", "In meV per magnetic atom, the energy along a less that along c is made of +0.0192 from spin–orbit coupling in second variation with smearing, −0.0012 from removing the smearing and +0.0013 from the dipolar fields between the atoms (without a sample's shape). Half the change in each element's spin–orbit energy is Co +0.0210, Zn −0.0008, Ge −0.0013, B +0.0000. That splits what two elements cause together equally between them, and would add up to the first part if second order were exact.", "Orbital moments are means over a site's atoms, projected on orthogonalised (Löwdin) atomic orbitals, in second variation, and positive where parallel to the atom's spin.", "The dipolar part is summed over the spin density of the run without spin–orbit coupling. It leaves out each atom's field on itself, taking an atom to be all the points that lie nearest to it. With touching spheres as the atoms, it would be +0.0010 meV per magnetic atom, in place of +0.0013.", "In its projected form, r²SCAN sees the spin density only along the direction that is being tested, so a tilt of the spins away from that direction has no exchange field. Symmetry lets the spins cant when they lie along some of these directions. The projected form leaves out the energy of that canting, which can exceed the whole anisotropy, and reverse its sign.", "The finest k-mesh has 2,048 points. The directions' energies are summed on it by tetrahedra, which have no smearing but converge more slowly with the k-mesh. The density, the spin and orbital moments and the elements' shares have a Gaussian smearing of 0.1 eV. The PAW data and the cutoff, of 561 eV, are the defaults of the DFT code.", "The remaining notes are on the crystal's structure and ground state.", "The magnetic order is undecided, since the lowest states are too close to rank with confidence. DFT often gives a metal weak moments that the real one lacks, so this one's may not be real."]}, "run_times": {"this_property": ["r²SCAN single point (20 atoms, 256 k-points, spin-polarised): 58 s on 8 vCPUs (Intel Xeon).", "NumPy and SciPy, dipolar sum over the spin density: 10 s on 8 vCPUs (Intel Xeon).", "r²SCAN single point with force-theorem magnetic anisotropy, continued from the converged state (20 atoms, 256 k-points, 2,048-point k-mesh for the non-self-consistent bands, spin-polarised): 8.6 min on 8 vCPUs (Intel Xeon).", "Together these used 78 vCPU-minutes."]}}